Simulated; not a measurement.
{"formula": "Cs3KMg2Cl8", "space_group": "P-3m1", "property": "spin–orbit splittings at the band edges", "method": {"name": "r²SCAN with spin–orbit coupling", "program": "dft", "known_error": "In our tests on 11 semiconductors with no atom heavier than tellurium, r²SCAN's split-off energies were typically 5% under the measured ones (in Carrier and Wei, arXiv:cond-mat/0403409), while its gaps are usually too narrow, and its spin splittings have had only one test against measurement (Sakano et al., arXiv:1205.3005)."}, "notes": ["The bands, and so the gap, were made self-consistent with spin–orbit coupling, with no atom moved.", "The crystal has an inversion, which with time reversal keeps every level twofold, so no band's spins are split.", "The remaining notes are on the crystal's structure and ground state.", "The gap of a halide in r²SCAN+rVV10 is typically 25 to 35% too narrow, by our tests."], "structure": {"cell": {"a": 7.461, "c": 9.711}, "sites": [["Cs", "1a", 0, 0, 0], ["Cs", "2d", "1/3", "2/3", 0.3779], ["K", "1b", 0, 0, 0.5], ["Mg", "2d", "1/3", "2/3", 0.8051], ["Cl", "2d", "1/3", "2/3", 0.0399], ["Cl", "6i", 0.1708, 0.8292, 0.7005]], "relaxed_in": "r²SCAN+rVV10", "starting_structure": "a calculated one from the Alexandria database"}, "values": {"r²SCAN_gap_without_the_coupling_eV": 5.8, "r²SCAN_gap_with_the_coupling_eV": 5.76, "valence_top_at": "Γ", "conduction_bottom_at": "Γ", "valence_spin_splitting_meV": 0, "valence_spin_splitting_coefficient_α_eV_Å": 0, "conduction_spin_splitting_meV": 0, "conduction_spin_splitting_coefficient_α_eV_Å": 0}, "ground_state": {"method": "r²SCAN+rVV10", "program": "dft", "energy_above_hull_meV_per_atom": 62, "magnetic_order": "none"}, "notes_on_the_results": {"notes": ["Without the coupling, the valence edge at K has three levels within 135 meV. With it, the second pair of levels there lies 108 meV lower than the first, and the third 168 meV lower. The closest fit to one threefold level has a split-off energy of 74 meV. That doesn't count as a value, since without the coupling another level lies only 162 meV beyond them, and may be among those pairs.", "Without the coupling, the conduction edge isn't a threefold level that lies clear of the other bands, so it gets no split-off energy."]}, "run_times": {"this_property": ["r²SCAN single point, 2 runs (14 atoms): 14 s (18 k-points) and 29 s (100 k-points) on 4 vCPUs (Intel Xeon).", "r²SCAN single point with band energies, 2 runs (14 atoms, 18 k-points): 16 s (bands at 7 k-points) and 33 s (bands at 25 k-points) on 4 vCPUs (Intel Xeon).", "r²SCAN+SOC single point with band energies (14 atoms, 18 k-points, with a search for the band edges over many further k-points): 16 s on 16 vCPUs (Intel Xeon).", "Together these used 10 vCPU-minutes."]}}